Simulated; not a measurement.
{"material": "amorphous Dy₀.₆Al₀.₄O₀.₉₁N₀.₃₉ on monolayer MoSe₂", "family": "amorphous insulators on monolayer channels", "design": {"channel": "MoSe2", "host": "Dy", "guest": "Al", "share": 0.4, "nitrogen": 0.3}, "what": "one cell of amorphous Dy₀.₆Al₀.₄O₀.₉₁N₀.₃₉", "formula": "Al19Dy28N19O42", "method": "Quenched from the melt with the learned potential PET-MAD, which also gave the vibrations, and relaxed with its cell in r²SCAN (our DFT code). The gap with vibrations is from one snapshot, so its difference from the gap at rest is noisy. A gap is at Γ. It passes over one filled level for every 20 anions, and up to as many empty ones that are spread over fewer than ten atoms. The optical permittivity is from r²SCAN in VASP.", "check_against_measurements": {"summary": "This method failed its check, against 20 barriers for holes by photoemission on MoS₂ and WS₂ of one or more layers. A change of insulator was 1.31 eV off (root mean square), where 0.5 was allowed and predicting no change gives 1.28. The values were 1.0 eV off, and the worst, one each of TiO₂ and ZnO, 2.5 eV. Three changes of channel on silica were 0.95 eV off, against 0.57. Six conduction edges by internal photoemission were from 0.4 eV too low to 1.4 eV too high. These figures are from before hydrogen was tethered to the anions in the melt. The channel's gap, which the barrier for electrons subtracts, is unchecked, as are the density, the permittivity and the bonds.", "properties": {}}, "known_limit": "Where our DFT code holds a lanthanide's 4f shell in the core, it uses pslibrary's PAW files with an added f projector. That projector was set by agreement with VASP, so a repeat in VASP isn't wholly independent.", "caveats": ["The learned potential treated Dy as Y. DFT has Dy with its 4f shell in the core, so the edges leave out any 4f levels.", "By our own rule, a cell is partly crystallised if its cations' strongest Bragg peak is over half a perfect crystal's. Glassy ones have 0.15 to 0.4 of it, and some lie between.", "The hybrid's gaps of these glasses can miss those of real films by about 2 eV either way. Silica's is 9.9 eV against a measured 8.9 (Afanas'ev and Stesmans, 2000)."], "quench_ps": 15.0, "partly_crystallised": false, "density_g_cm3": 6.626, "optical_permittivity_zz": 4.099, "gap_ev": {"r2scan": 2.832, "hse06": 3.619, "dielectric_dependent_pbe0": 4.299, "dielectric_dependent_pbe0_with_vibrations": 4.195}, "cations": {"Al": {"anions_around": 4.105, "median_bond_angstrom": 1.835}, "Dy": {"anions_around": 6.179, "median_bond_angstrom": 2.335}}, "largest_force_left_ev_angstrom": 0.061, "structure_from_learned_potential": {"lattice_angstrom": [[11.504, 0.0, 0.0], [0.0, 11.504, 0.0], [0.0, 0.0, 11.504]], "sites_fractional": [["N", 0.8602, 0.8469, 0.6956], ["O", 0.9355, 0.3071, 0.0821], ["Al", 0.1282, 0.764, 0.0915], ["O", 0.0363, 0.5443, 0.6442], ["O", 0.612, 0.7921, 0.7664], ["Dy", 0.149, 0.1388, 0.553], ["N", 0.8058, 0.0598, 0.0929], ["Dy", 0.2036, 0.2625, 0.1341], ["N", 0.3174, 0.0158, 0.6113], ["Al", 0.9203, 0.1659, 0.1394], ["N", 0.1599, 0.9349, 0.4534], ["Dy", 0.8572, 0.6585, 0.6396], ["N", 0.4043, 0.9186, 0.8361], ["Dy", 0.6331, 0.194, 0.8153], ["O", 0.2663, 0.3867, 0.9955], ["Dy", 0.6864, 0.5859, 0.4259], ["O", 0.7591, 0.6883, 0.2628], ["Dy", 0.871, 0.4271, 0.2224], ["Dy", 0.8131, 0.8711, 0.1593], ["O", 0.1807, 0.1082, 0.8904], ["O", 0.7118, 0.2132, 0.6287], ["O", 0.1669, 0.8259, 0.2311], ["Dy", 0.8282, 0.3789, 0.9418], ["Al", 0.9557, 0.2249, 0.402], ["Dy", 0.9361, 0.9059, 0.5287], ["Al", 0.0597, 0.0964, 0.7932], ["N", 0.8183, 0.532, 0.0604], ["O", 0.0586, 0.2161, 0.7027], ["Dy", 0.9364, 0.6965, 0.3438], ["N", 0.2887, 0.3897, 0.2686], ["Dy", 0.3099, 0.9532, 0.1179], ["Dy", 0.2169, 0.6274, 0.608], ["Dy", 0.4502, 0.3918, 0.9187], ["Al", 0.6078, 0.1186, 0.5617], ["Al", 0.4381, 0.6398, 0.3896], ["O", 0.8765, 0.5425, 0.4546], ["O", 0.4939, 0.5016, 0.4467], ["N", 0.2292, 0.6334, 0.0701], ["O", 0.1859, 0.5707, 0.8188], ["Al", 0.8221, 0.063, 0.9289], ["N", 0.4445, 0.4315, 0.7356], ["N", 0.9688, 0.0139, 0.8937], ["Dy", 0.352, 0.0932, 0.7959], ["Al", 0.2162, 0.3413, 0.3979], ["O", 0.902, 0.4354, 0.7767], ["O", 0.2998, 0.2581, 0.4974], ["O", 0.1546, 0.4684, 0.4625], ["Al", 0.1964, 0.913, 0.6104], ["Al", 0.3926, 0.6462, 0.0865], ["O", 0.0167, 0.7327, 0.514], ["Al", 0.6659, 0.8603, 0.4519], ["O", 0.7841, 0.7669, 0.4799], ["N", 0.0734, 0.0977, 0.131], ["Al", 0.1897, 0.515, 0.9668], ["O", 0.113, 0.2263, 0.3637], ["O", 0.9568, 0.3334, 0.5079], ["N", 0.6378, 0.9579, 0.577], ["O", 0.8263, 0.2055, 0.8544], ["Dy", 0.5462, 0.5987, 0.7456], ["Dy", 0.5327, 0.8312, 0.2266], ["O", 0.6412, 0.366, 0.9044], ["Dy", 0.3809, 0.0978, 0.3838], ["O", 0.685, 0.5774, 0.6205], ["N", 0.2895, 0.6867, 0.424], ["Dy", 0.684, 0.1331, 0.2609], ["O", 0.9436, 0.6596, 0.8458], ["Dy", 0.6573, 0.5996, 0.122], ["Al", 0.0066, 0.4776, 0.5074], ["N", 0.1658, 0.8756, 0.9848], ["Dy", 0.0621, 0.008, 0.3034], ["Dy", 0.2942, 0.7647, 0.8698], ["O", 0.9694, 0.0919, 0.475], ["O", 0.178, 0.7919, 0.7066], ["Dy", 0.8801, 0.2787, 0.677], ["O", 0.5171, 0.0022, 0.1063], ["Al", 0.2496, 0.8312, 0.3683], ["Al", 0.7159, 0.9056, 0.7224], ["O", 0.6586, 0.7903, 0.0794], ["Al", 0.4725, 0.1512, 0.0914], ["N", 0.5497, 0.1785, 0.4205], ["Al", 0.0274, 0.5303, 0.801], ["O", 0.0231, 0.5438, 0.2614], ["O", 0.6781, 0.4617, 0.2695], ["N", 0.8589, 0.222, 0.2833], ["O", 0.9735, 0.7408, 0.084], ["Dy", 0.2102, 0.5644, 0.2736], ["O", 0.9242, 0.8889, 0.3146], ["O", 0.0759, 0.9897, 0.6771], ["Dy", 0.4613, 0.8722, 0.654], ["O", 0.412, 0.7979, 0.0627], ["O", 0.5505, 0.75, 0.4226], ["O", 0.5658, 0.2509, 0.1611], ["N", 0.3384, 0.1373, 0.181], ["Dy", 0.4654, 0.3366, 0.5791], ["O", 0.3907, 0.6958, 0.6912], ["N", 0.4616, 0.615, 0.2283], ["Al", 0.9351, 0.6147, 0.0007], ["O", 0.4624, 0.187, 0.9383], ["O", 0.6737, 0.9341, 0.3118], ["Al", 0.092, 0.0212, 0.9938], ["O", 0.3717, 0.9123, 0.3065], ["O", 0.4789, 0.5842, 0.9704], ["N", 0.6947, 0.0064, 0.8486], ["Dy", 0.0081, 0.8407, 0.8138], ["O", 0.5, 0.1666, 0.6756], ["Dy", 0.4938, 0.3913, 0.2772], ["Dy", 0.567, 0.8923, 0.9404], ["O", 0.0363, 0.4987, 0.9619]]}, "structure_after_r2scan": {"lattice_angstrom": [[11.68, -0.106, 0.182], [-0.106, 11.449, -0.13], [0.182, -0.13, 11.25]], "sites_fractional": [["N", 0.8615, 0.846, 0.6954], ["O", 0.93, 0.3083, 0.0872], ["Al", 0.133, 0.7616, 0.0936], ["O", 0.0303, 0.5582, 0.6335], ["O", 0.6104, 0.7926, 0.7629], ["Dy", 0.1472, 0.1396, 0.5507], ["N", 0.8006, 0.0642, 0.0927], ["Dy", 0.2036, 0.2581, 0.1336], ["N", 0.3316, 0.0097, 0.6006], ["Al", 0.9176, 0.1662, 0.1412], ["N", 0.1598, 0.9402, 0.4535], ["Dy", 0.8533, 0.6553, 0.6327], ["N", 0.4041, 0.919, 0.8348], ["Dy", 0.6376, 0.1962, 0.8181], ["O", 0.263, 0.3829, 0.9898], ["Dy", 0.6759, 0.589, 0.4304], ["O", 0.7357, 0.6994, 0.2632], ["Dy", 0.8615, 0.4203, 0.2389], ["Dy", 0.8054, 0.8798, 0.1574], ["O", 0.1817, 0.1085, 0.8891], ["O", 0.7169, 0.2145, 0.6286], ["O", 0.1735, 0.8332, 0.2299], ["Dy", 0.8308, 0.3804, 0.9463], ["Al", 0.9601, 0.2275, 0.4015], ["Dy", 0.939, 0.9035, 0.5235], ["Al", 0.0598, 0.1014, 0.7967], ["N", 0.8262, 0.5332, 0.0773], ["O", 0.0574, 0.2188, 0.7034], ["Dy", 0.9188, 0.6956, 0.3275], ["N", 0.2899, 0.3927, 0.2644], ["Dy", 0.3143, 0.9488, 0.1171], ["Dy", 0.2238, 0.6145, 0.6105], ["Dy", 0.4507, 0.3855, 0.9251], ["Al", 0.6125, 0.1194, 0.5631], ["Al", 0.4345, 0.6431, 0.3922], ["O", 0.8584, 0.5441, 0.449], ["O", 0.4853, 0.5051, 0.4509], ["N", 0.2304, 0.6302, 0.0678], ["O", 0.1833, 0.5664, 0.8104], ["Al", 0.8229, 0.0647, 0.9261], ["N", 0.445, 0.4252, 0.742], ["N", 0.9694, 0.0133, 0.8969], ["Dy", 0.3555, 0.0924, 0.7922], ["Al", 0.2215, 0.3417, 0.3994], ["O", 0.8996, 0.4417, 0.7748], ["O", 0.3032, 0.2575, 0.4961], ["O", 0.1664, 0.4693, 0.4707], ["Al", 0.2038, 0.9137, 0.6071], ["Al", 0.3929, 0.6428, 0.0837], ["O", 0.0038, 0.7306, 0.4916], ["Al", 0.6679, 0.8617, 0.4476], ["O", 0.7793, 0.7673, 0.4783], ["N", 0.0669, 0.1018, 0.1312], ["Al", 0.188, 0.5091, 0.9603], ["O", 0.1165, 0.2279, 0.363], ["O", 0.9595, 0.3473, 0.4988], ["N", 0.642, 0.9598, 0.5767], ["O", 0.8313, 0.2069, 0.8522], ["Dy", 0.5417, 0.5963, 0.754], ["Dy", 0.5334, 0.8279, 0.2245], ["O", 0.6448, 0.3685, 0.9175], ["Dy", 0.3842, 0.09, 0.3976], ["O", 0.6801, 0.5745, 0.6255], ["N", 0.2882, 0.691, 0.4253], ["Dy", 0.6801, 0.1361, 0.26], ["O", 0.9499, 0.6646, 0.8572], ["Dy", 0.6586, 0.5964, 0.1185], ["Al", 0.0086, 0.4953, 0.4778], ["N", 0.164, 0.8739, 0.9843], ["Dy", 0.064, 0.0066, 0.3], ["Dy", 0.2921, 0.7649, 0.8654], ["O", 0.9724, 0.0963, 0.4781], ["O", 0.1813, 0.7903, 0.6991], ["Dy", 0.8848, 0.2837, 0.6702], ["O", 0.5172, 0.0013, 0.1095], ["Al", 0.2498, 0.8338, 0.3692], ["Al", 0.7173, 0.9056, 0.7183], ["O", 0.6591, 0.7887, 0.0696], ["Al", 0.4711, 0.1488, 0.0944], ["N", 0.5505, 0.1771, 0.4246], ["Al", 0.0249, 0.5352, 0.7945], ["O", 0.0243, 0.5236, 0.3049], ["O", 0.6719, 0.4611, 0.2718], ["N", 0.8557, 0.2195, 0.2906], ["O", 0.9841, 0.7268, 0.1098], ["Dy", 0.2106, 0.5641, 0.2783], ["O", 0.9204, 0.8913, 0.3099], ["O", 0.0856, 0.9922, 0.6788], ["Dy", 0.4659, 0.8655, 0.647], ["O", 0.4142, 0.7939, 0.0586], ["O", 0.5447, 0.7554, 0.4299], ["O", 0.5627, 0.2509, 0.163], ["N", 0.334, 0.1347, 0.1804], ["Dy", 0.4683, 0.3335, 0.5786], ["O", 0.3919, 0.6898, 0.6935], ["N", 0.4599, 0.6153, 0.2275], ["Al", 0.9425, 0.6119, 0.0094], ["O", 0.4644, 0.1824, 0.9391], ["O", 0.6731, 0.9367, 0.3071], ["Al", 0.0931, 0.0194, 0.9942], ["O", 0.3746, 0.9099, 0.3062], ["O", 0.4816, 0.579, 0.9675], ["N", 0.6966, 0.0089, 0.8472], ["Dy", 0.0112, 0.8424, 0.8067], ["O", 0.5055, 0.1681, 0.679], ["Dy", 0.4885, 0.3936, 0.2769], ["Dy", 0.5665, 0.8929, 0.9371], ["O", 0.0365, 0.4958, 0.9593]]}, "run_times": ["r²SCAN and HSE06 on the channel in our DFT code, 2 runs (3 to 12 atoms): 10 to 58 s each on 16 vCPUs (AMD EPYC).", "melt, quench and vibrations of the glass with PET-MAD, 6 runs (108 atoms): 2,510 to 3,052 s each on 4 vCPUs (AMD EPYC).", "r²SCAN relaxation of the glass in our DFT code, 6 runs (108 atoms): 122 to 283 s each on 16 vCPUs (AMD EPYC).", "levels of the glass in our DFT code, once with HSE06 and twice with dielectric-dependent PBE0, 6 runs (108 atoms): 215 to 711 s each on 16 vCPUs (AMD EPYC, Intel Xeon).", "melt and quench of the film with PET-MAD, 16 runs (143 atoms): 2,087 to 2,747 s each on 4 vCPUs (AMD EPYC).", "relaxation of the sheet on the film with PET-MAD and D3, 16 runs (179 atoms): 453 to 645 s each on 4 vCPUs (AMD EPYC).", "r²SCAN+rVV10 relaxation of the stack in our DFT code, 16 runs (179 atoms): 103 to 230 s each on 16 vCPUs (AMD EPYC, Intel Xeon)."]}